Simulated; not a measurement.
{"property": "capture of carriers at a defect's level", "host": "4H-SiC", "formula": "SiC", "space_group": "P6_3mc", "defect": "Si on a site of C next to an interstitial C", "symbol": "Si_C–C_i", "level": "(+2/+1)", "lies_on": "the quasi-cubic site of C", "method": "Every value is calculated by DFT, and not measured, in our plane-wave PAW DFT code. Each is under its method's name: the screened hybrid HSE06; DD-r²SCAN, which is r²SCAN with a share of 1/ε∞ = 0.151 of unscreened exact exchange; the middle-range hybrid HISS; or plain r²SCAN, whose gap is too narrow. The cell has 160 sites, on r²SCAN's lattice, with a shifted 2×2×2 k-mesh and smooth cutoffs centred on 390 eV (HSE06, DD-r²SCAN, HISS and r²SCAN). Each charge's start came from a search of many sites, shapes and spins in r²SCAN and HSE06, on an earlier build. HSE06 relaxed those starts. To find two states that a downhill path joins, one charge's structure is then given the other charge and relaxed. Each method relaxed both states at those spins, and followed each along the line through the minima, with closed shells kept unpolarised. Lower electronic states were searched for at both minima's structures, and not at the other points. The points take a looser SCF tolerance than the default, which moved a test's energy by under 0.2 meV. Where the carrier leaves its orbital on the defect, the difference of the two curves is extended as a straight line. Levels have Kumagai and Oba's correction (Phys. Rev. B 89, 195205), and count from that method's own band edges. The ions beyond the cell are added, as a second vibration that a point charge displaces, to the relaxation energies, Huang–Rhys factors, light, barriers and cross-sections. Cross-sections follow Alkauskas, Yan and Van de Walle (Phys. Rev. B 90, 075202), on each method's anharmonic curves. All take HSE06's electron–phonon coupling with the bands within 26 meV of the edge, uncorrected for the cell's charge, and a point charge's Sommerfeld factor at HSE06's harmonic mean mass. That analysis is by our own code. There is no spin–orbit coupling, dispersion term, vibrational entropy or narrowing of the gap by vibrations.", "lab_check": {"result": "This kind missed most of the marks that were set before it was compared with measurements. Only its levels passed. The figures are HSE06's, mostly for Si, Ge and GaN, and no gate oxide or silicon nitride was checked.", "levels": "Passed in HSE06 and DD-r²SCAN, and missed in the other two. 55 of 57 were found, and missed by 0.13 eV on average (10% of the gap), and by up to 0.67. DD-r²SCAN's missed by 0.13, HISS's by 0.18 and r²SCAN's by 0.28. Differences within a host missed by 0.14 eV, which is 90% of their mean size, though those over 0.2 eV had the right sign in 93% of pairs. The only three in oxides (Ga₂O₃ and ZnO) were all about 0.4 eV too shallow (34 to 71% of their depth). HSE06's gaps of GaN and AlN are 8% too narrow, and the other hybrids' 5 to 16% too wide. Oxides' gaps may be further off.", "relaxation_energies": "Missed. 20 were too large by 0.17 eV on average (53% of the measured mean), as an offset and not a factor, and the other hybrids' were larger still. In GaN about 0.07 eV of that comes from how the measured ones are defined. Changes within a host were good to 28%, and those over 0.1 eV had the right sign in 96% of pairs. Ten phonon energies were 37% too low, largely as they leave out the ions beyond the cell.", "light": "Missed. All 16 energies were too low, by 0.45 eV on average (17%; DD-r²SCAN's missed by 12% and HISS's by 11%) and by up to 1.3 in ZnO, though changes over 0.2 eV within a host all had the right sign. Ten widths in GaN were within 11% on average, but their order was unreliable.", "cross_sections": "Missed badly. 30 of 44 got a value. The 16 that release under three times their relaxation energy were off by a median factor of 10, and by up to 10⁵. The other 14 were off by a median factor of about 6,000, and by up to 10¹⁰ or more, nearly all too low, as were all 7 at attractive centres.", "barriers": "Missed. The cross-sections' own had a value for only 11, which missed by 0.02 eV on average, or as much as their size. Of the 16 classical barriers on the curves, 8 were under 0.1 eV, and the rest were 0.12 to 2.3 eV. So a high barrier or a small cross-section here doesn't show that the real capture is slow."}, "known_error": "A random sample, of 69 levels of 25 defects, was repeated in HSE06 in a cell about twice as large, at one k-point. In gaps over 2 eV the levels moved by 0.3% of the gap on average, the relaxation energies by 1.5% of their mean and the barriers by 5% of theirs. In narrower gaps those were 1.3%, 7% and 27%, the last mostly in a few cases. Cross-sections typically moved under twofold, but at worst by over 10⁵ (in Ge). By the later, fuller set of those repeats, about one in nine distances between the minima, and one in seven Huang–Rhys factors, moved by 10% or more. Searching 26 crossings in all coordinates changed their barriers by about 20% of their mean, and lowered 5 by over 0.1 eV. In a small cell, VASP's HSE06 repeated 172 sums of the two relaxation energies to 0.3% of their mean in the wider gaps, and to 0.5% in the narrower. In one more it ended in another electronic state, and was 55% higher. A barrier that rests on an extended curve is rough. Searching 61 defects again, with three times the random moves, found a lower state at 7 of their 183 stable charges (4%).", "definitions": "Q is the mass-weighted distance along the straight line from the higher charge's minimum (x = 0) to the lower's (x = 1). A charge's relaxation energy is its energy at the other's structure above its own minimum. Its phonon energy is from the cell's curvature along Q about that minimum, and its Huang–Rhys factor counts the phonons in its relaxation. A barrier on the curves is the least classical energy at which the two states meet, with the carrier at its band's edge. Tunnelling or a crossing off the line can make a real activation energy far lower, and a repulsive centre's field adds to it. Marcus's is (released − λ)²/4λ, for the mean relaxation energy λ, where the two are within twofold. A capture is inverted if it releases more than the final charge's relaxation energy. Light's energies are vertical ones, between the level and that band's edge. They're given where they lie in the gap and both charges keep the carrier on the defect, and don't show that it glows. A width is at half height, for a Gaussian. It takes one vibration along the line for all those in the cell, and so is narrower than they would give wherever soft and stiff ones both take part. A cross-section is for direct capture by many phonons alone, into one final structure, and is the coefficient over √(3kT/m), with the density-of-states mass. It leaves out capture through excited or hydrogen-like states, other vibrations, Auger capture and light, so a real one can be far larger. The carrier is taken to be in its band, though many oxides trap holes by themselves. A host's atom between the sites, with an empty site beside it, has sometimes just swung aside by about 1 Å, with its bonds whole. A small v is a vacancy.", "notes_with_values_in_HSE06_unless_they_name_another_method": ["Some of these results are doubtful; see the notes after them."], "band_gap_eV": {"HSE06": 3.14, "DD-r²SCAN": 3.5, "HISS": 3.68, "r²SCAN": 2.61}, "level_above_valence_band_eV": {"HSE06": 0.65, "DD-r²SCAN": 0.7, "HISS": 0.74, "r²SCAN": 0.33}, "distance_between_the_minima_u½Å": {"HSE06": 0.79, "DD-r²SCAN": 0.79, "HISS": 0.83, "r²SCAN": 0.74}, "longest_move_of_an_atom_Å": {"HSE06": 0.07, "DD-r²SCAN": 0.07, "HISS": 0.08, "r²SCAN": 0.07}, "part_of_each_relaxation_energy_from_ions_beyond_the_cell_eV": 0.09, "states": [{"charge": 2, "net_spin_μB": 0, "structure_in_HSE06": "One Si lies on a 4-fold site of C, with 1 C at 1.92 Å and 4 Si at 2.20 to 2.32 Å. One C lies between the sites, with 1 C at 1.37 Å and 3 Si at 1.84 to 1.99 Å. Those two atoms are 1.92 Å apart. Of the host's other atoms, these have drawn apart: Si–C from 1.88 to 2.77 Å.", "relaxation_energy_eV": {"HSE06": 0.36, "DD-r²SCAN": 0.37, "HISS": 0.42, "r²SCAN": 0.32}, "phonon_energy_meV": {"HSE06": 60, "DD-r²SCAN": 62, "HISS": 64, "r²SCAN": 60}, "Huang_Rhys_factor": {"HSE06": 5.3, "DD-r²SCAN": 5.3, "HISS": 5.9, "r²SCAN": 4.7}}, {"charge": 1, "net_spin_μB": 1, "structure_in_HSE06": "One Si lies on a 4-fold site of C, with 1 C at 1.91 Å and 4 Si at 2.18 to 2.33 Å. One C lies between the sites, with 1 C at 1.43 Å and 3 Si at 1.80 to 1.91 Å. Those two atoms are 1.91 Å apart. Of the host's other atoms, these have drawn apart: Si–C from 1.88 to 2.74 Å.", "relaxation_energy_eV": {"HSE06": 0.38, "DD-r²SCAN": 0.39, "HISS": 0.44, "r²SCAN": 0.34}, "phonon_energy_meV": {"HSE06": 63, "DD-r²SCAN": 64, "HISS": 67, "r²SCAN": 62}, "Huang_Rhys_factor": {"HSE06": 5.3, "DD-r²SCAN": 5.4, "HISS": 6.1, "r²SCAN": 4.7}}], "electron_capture": {"reaction": "Si_C–C_i(+2) + e⁻ → Si_C–C_i(+1)", "centre": "attractive", "energy_released_eV": {"HSE06": 2.49, "DD-r²SCAN": 2.8, "HISS": 2.94, "r²SCAN": 2.28}, "barrier_rests_on_an_extended_curve_in": "HSE06, DD-r²SCAN, HISS and r²SCAN", "barrier_on_the_curves_eV": {"HSE06": "over 2.5", "DD-r²SCAN": "over 2.5", "HISS": "over 2.5", "r²SCAN": "over 2.5"}, "Marcus's_barrier_eV": {"HSE06": "over 2.5", "DD-r²SCAN": "over 2.5", "HISS": "over 2.5", "r²SCAN": "over 2.5"}, "emitted_light_eV": {"HSE06": 2.12, "DD-r²SCAN": 2.41, "HISS": 2.5, "r²SCAN": 1.94}, "its_width_at_0_K_eV": {"HSE06": 0.4, "DD-r²SCAN": 0.41, "HISS": 0.44, "r²SCAN": 0.38}, "absorbed_light_that_frees_the_carrier_eV": {"HSE06": 2.86, "DD-r²SCAN": 3.17, "HISS": 3.36, "r²SCAN": 2.6}, "doubts_on_the_cross_section": "In HSE06 the capture releases over three times its relaxation energy, where one vibration gives far too little, and other routes usually take over. An attractive centre often captures much faster through its hydrogen-like states.", "direct_multiphonon_cross_section_at_300_K_cm²": {"HSE06": "under 1e-24", "DD-r²SCAN": "under 1e-24", "HISS": "under 1e-24", "r²SCAN": "under 1e-24"}, "in_HSE06": {"coupling_eV_per_u½Å": 0.0099, "coupling_taken_at": "Si_C–C_i(+1)", "Sommerfeld_factor_at_300_K": 19.0}}, "hole_capture": {"reaction": "Si_C–C_i(+1) + h⁺ → Si_C–C_i(+2)", "centre": "repulsive", "energy_released_eV": {"HSE06": 0.65, "DD-r²SCAN": 0.7, "HISS": 0.74, "r²SCAN": 0.33}, "barrier_on_the_curves_eV": {"HSE06": 0.06, "DD-r²SCAN": 0.08, "HISS": 0.07, "r²SCAN": 0.0}, "Marcus's_barrier_eV": {"HSE06": 0.05, "DD-r²SCAN": 0.07, "HISS": 0.06, "r²SCAN": 0.0}, "emitted_light_eV": {"HSE06": 0.28, "DD-r²SCAN": 0.33, "HISS": 0.32}, "absorbed_light_that_frees_the_carrier_eV": {"HSE06": 1.02, "DD-r²SCAN": 1.09, "HISS": 1.18, "r²SCAN": 0.67}, "direct_multiphonon_cross_section_at_300_K_cm²": {"HSE06": 9.5e-18, "DD-r²SCAN": 6.8e-18, "HISS": 8.5e-18, "r²SCAN": 2.1e-17}, "its_range_among_the_hybrids_in_decades": 0.1, "in_HSE06": {"coupling_eV_per_u½Å": 0.056, "coupling_taken_at": "Si_C–C_i(+2)", "Sommerfeld_factor_at_300_K": 0.0028, "coefficient_at_300_K_cm³_per_s": 8.6e-11, "cross_section_cm²": {"150 K": 1.5e-18, "450 K": 2.4e-17}, "its_activation_energy_near_300_K_eV": 0.06}}, "agreement_between_methods": {"the_level_lies": {"in the gap's lower half": "HSE06, DD-r²SCAN, HISS and r²SCAN"}, "the_lower_barrier_on_the_curves_is": {"the hole's": "HSE06, DD-r²SCAN, HISS and r²SCAN"}, "the_electron's_capture_is": {"inverted": "HSE06, DD-r²SCAN, HISS and r²SCAN"}, "the_hole's_capture_is": {"inverted": "HSE06, DD-r²SCAN, HISS and r²SCAN"}, "range_of_λ_among_the_hybrids_as_percent_of_its_mean": 15}, "atoms_in_HSE06": {"orbital_that_takes_the_carrier": "By Löwdin's projections at x = 0.5 and one k-point, which can make like atoms differ, it has 48% on C1 (mostly p) and 8% on C2 (mostly p), and 4% on the half of the atoms that is furthest from the defect.", "bonds_and_near_distances_that_change_most_Å_from_+2_to_+1": ["Si3–C1 1.994 → 1.912", "C2–C1 1.372 → 1.431", "Si7–C2 1.913 → 1.855", "C2–Si8 1.912 → 1.854", "Si2–C1 1.835 → 1.802", "Si4–Si1 2.203 → 2.176"], "columns": "atom | place at x = 0, in Å from the defect's middle | move to x = 1, in Å | moments at x = 0 and 1, in μB", "nearest_atoms": ["Si1 | 0.37 0.21 -0.86 | 0.04 0.02 0.02 | 0.00 0.06", "C1 | -0.37 -0.21 0.86 | 0.00 0.00 -0.02 | 0.00 0.42", "C2 | -1.50 -0.86 1.29 | -0.03 -0.02 0.06 | 0.00 0.09", "Si2 | 0.79 0.46 2.12 | -0.02 -0.01 -0.04 | 0.00 0.03", "Si3 | -1.62 -0.93 -0.52 | 0.03 0.01 0.06 | 0.00 0.03", "Si4 | 0.48 2.34 -0.29 | 0.01 0.00 -0.02 | 0.00 0.04", "Si5 | 2.27 -0.74 -0.29 | 0.01 0.01 -0.02 | 0.00 0.04", "Si6 | 0.39 0.23 -3.15 | 0.00 0.00 0.04 | 0.00 0.01", "Si7 | -1.14 -2.54 2.14 | -0.02 0.01 -0.01 | 0.00 0.04", "Si8 | -2.77 0.28 2.14 | 0.00 -0.02 -0.01 | 0.00 0.04"]}, "curves_in_HSE06": {"columns": "x | Q in u½Å | the cell's energy in eV above its own minimum, of Si_C–C_i(+2) | of Si_C–C_i(+1). Brackets mark a point that the curve leaves out, as one charge's electrons are changing their state there or before it, and a dash one that wasn't obtained.", "points": ["-3.13 | -2.48 | 2.589 | (4.429)", "-2.28 | -1.81 | 1.395 | 2.941", "-1.49 | -1.18 | 0.598 | 1.729", "-0.72 | -0.57 | 0.139 | 0.838", "0.00 | 0.00 | 0.000 | 0.289", "0.25 | 0.20 | 0.017 | 0.164", "0.50 | 0.40 | 0.068 | 0.073", "0.75 | 0.59 | 0.154 | 0.018", "1.00 | 0.79 | 0.273 | 0.000", "1.69 | 1.34 | 0.784 | 0.143", "2.41 | 1.91 | 1.597 | 0.606", "3.13 | 2.48 | 2.695 | 1.408", "3.87 | 3.07 | (4.093) | 2.609"]}, "host_crystal": {"primitive_cell_Å": ["3.0779 0.0000 0.0000", "-1.5390 2.6655 0.0000", "0.0000 0.0000 10.0772"], "supercell_matrix": [[0, 4, 0], [2, -1, -1], [-5, -2, 0]], "nearest_image_Å": 12.3, "means_over_directions_in_r²SCAN": {"optical_permittivity": 6.64, "static_permittivity": 10.0, "mean_longitudinal_optical_phonon_meV": 121}, "masses_of_one_band_and_valley_in_HSE06": {"electron": {"density_of_states": 0.35, "harmonic_mean": 0.34}, "hole": {"density_of_states": 1.6, "harmonic_mean": 0.68}}}, "notes_on_the_results": {"notes_with_values_in_HSE06_unless_they_name_another_method": ["This Si_C–C_i(+2) lies 2.01 eV above the lowest that was found at that charge, which is no longer the defect as it's named. The level between the two charges' lowest states is at 2.66 eV from the valence band's edge.", "Si_C–C_i(+1) is never the lowest charge if another defect of the same atoms counts at +2 (a negative U), by at least 0.42 eV: +2 and 0 are equal at 2.24 eV from the valence band's edge."]}, "run_times": ["HSE06 relaxation and search for lower electronic states in our DFT code, 4 runs (161 atoms): 21 to 24 s each on one H100.", "HSE06 in our DFT code: both charges' relaxations, the points of both curves, and the searches for lower electronic states (161 atoms): 211 s on one H100.", "HSE06 relaxation of the perfect supercell, and band edges in the primitive cell, in our DFT code (160 atoms): 12 s on one H200.", "HSE06 electron–phonon couplings with the band edges in our DFT code (161 atoms): 105 s on one H100.", "DD-r²SCAN in our DFT code: both charges' relaxations, the points of both curves, and the searches for lower electronic states (161 atoms): 239 s on one H100.", "DD-r²SCAN relaxation of the perfect supercell, and band edges in the primitive cell, in our DFT code (160 atoms): 15 s on one H100.", "HISS in our DFT code: both charges' relaxations, the points of both curves, and the searches for lower electronic states (161 atoms): 212 s on one H100.", "HISS relaxation of the perfect supercell, and band edges in the primitive cell, in our DFT code (160 atoms): 33 s on one H200.", "r²SCAN in our DFT code: both charges' relaxations, the points of both curves, and the searches for lower electronic states (161 atoms): 950 s on 32 vCPUs (AMD EPYC 9755).", "r²SCAN relaxation of the perfect supercell, and band edges in the primitive cell, in our DFT code (160 atoms): 17 s on 32 vCPUs (AMD EPYC)."]}